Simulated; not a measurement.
{"formula": "CaCmV2O6", "space_group": "Pc", "property": "effective masses", "method": {"name": "r²SCAN+U without spin–orbit coupling or phonons, as the bare bands' conductivity masses, averaged over each edge's carriers at 300 K", "program": "The DFT code and BoltzTraP2 26.3.1"}, "notes": ["A carrier's mass is the harmonic mean over directions.", "The distance to the next band is the least at one k-point, among the states within 0.1 eV of the edge.", "A density-of-states mass is that of one band with both spins which would hold as many carriers.", "The moments are held in their order, which a real crystal may have lost at 300 K. Another order, even of nearly the same energy, can halve or double a heavy mass.", "These masses can depend strongly on the U, and with the same U two codes differed by a quarter in one of our tests. Real carriers in such a crystal may hop as small polarons, which are left out.", "In reality an actinide's 5f bands are much changed by spin–orbit coupling and by correlation, which are left out, so the figures for any edge that is made of them are only a rough guide.", "Coordinates of k are in the reciprocal axes of the conventional cell.", "The remaining notes are on the crystal's structure and ground state.", "Nearly all the compounds of Cm from which the hull is built are copies of like elements' compounds, so a missing competing phase is likelier than usual.", "In our tests on oxides, the gap in r²SCAN with a U missed measured ones by 0.5 eV on average, and was about as often too wide as too narrow.", "r²SCAN+U can choose the wrong magnetic order, or give one to a crystal that really has none."], "caution": "Some of these results are doubtful; see the notes after them.", "values": {"electron_mass_mₑ": 3.0, "electron_masses_by_direction_mₑ": {"at 2° from the normal to the ab plane": 1.6, "at 2° from a": 4.5, "along b": 6.0}, "electron_density_of_states_mass_mₑ": 2.5, "effective_density_of_conduction_states_at_300_K_per_cm3": 9.7e+19, "conduction_bottom_at": "zone-boundary point k = (0.5, 0, 0)", "distance_to_the_next_conduction_band_of_its_spin_eV": 0.0, "distance_to_the_conduction_bottom_of_the_other_spin_eV": 0.66, "hole_mass_mₑ": 4.2, "hole_masses_by_direction_mₑ": {"normal to the ab plane": 3.1, "along a": 5.1, "along b": 5.2}, "hole_density_of_states_mass_mₑ": 5.5, "effective_density_of_valence_states_at_300_K_per_cm3": 3.2e+20, "valence_top_at": "near k = (0.45, 0.5, −0.45)", "distance_to_the_next_valence_band_of_its_spin_eV": 0.0, "distance_to_the_valence_top_of_the_other_spin_eV": 1.45}, "structure": {"cell": {"a": 5.372, "b": 5.501, "c": 9.287, "beta": 124.91}, "sites": [["Ca", "2a", 0, 0.2017, 0], ["Cm", "2a", 0.4742, 0.2998, 0.4988], ["V", "2a", 0.2378, 0.2484, 0.7499], ["V", "2a", 0.7376, 0.247, 0.2485], ["O", "2a", 0.0749, 0.0421, 0.2919], ["O", "2a", 0.4029, 0.4591, 0.2061], ["O", "2a", 0.4883, 0.0434, 0.7058], ["O", "2a", 0.5781, 0.2678, 0.0099], ["O", "2a", 0.8963, 0.2285, 0.4889], ["O", "2a", 0.9916, 0.4603, 0.7937]], "relaxed_in": "r²SCAN+U (U = 1 eV on V)", "starting_structure": "a guess, made by putting other elements into another crystal's structure, with its cell estimated from like compounds, by learned potentials and a fit to DFT's volumes"}, "ground_state": {"method": "r²SCAN+U", "program": "dft", "energy_above_hull_meV_per_atom": 0, "magnetic_order": "ferrimagnetic"}, "notes_on_the_results": {"notes": ["Two bands of one spin meet at the valence top, to within 5 meV.", "HSE06 puts the valence top at Γ, so the holes' masses may differ from these.", "The gap of these bands, 0.51 eV, is well under HSE06's, 1.71, so their edges may be other states than the real ones, or have other shapes.", "The real crystal may be a metal, without these band edges."], "on_the_method": {"known_error": "We have no test on magnets or on bands as narrow as its holes', whose masses depend strongly on the functional and the U, and whose real carriers often hop as small polarons."}}, "run_times": {"this_property": ["r²SCAN+U single point with band energies, 5 runs (20 atoms, 192 k-points, spin-polarised): from 3.0 min (bands at 74 k-points) to 6.5 min (bands at 258 k-points) on 16 vCPUs, summing to 25 min.", "BoltzTraP2, band interpolation and Boltzmann transport (20 atoms, 8 bands, 584 irreducible k-points): 10 s on 4 vCPUs (AMD EPYC).", "Together these used 6.6 vCPU-hours."]}}